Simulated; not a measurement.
{"material": "amorphous SiO₂/largely crystalline HfO₂ with an oxide layer of 50% Dy and 50% In, at 3.6×10¹⁴ cations/cm²", "family": "thinner and thicker dipole layers between amorphous silica and largely crystalline hafnia", "design": {"dopant": "Dy", "codopant": "In", "share": 50, "cations": 4}, "added_cations_1e14_per_cm2": {"Dy": 1.81, "In": 1.81}, "method": "Learned potentials made this structure. NEP89 quenched the two films, and PET-MAD relaxed them, and then, with every mass set to 25 u, melted the middle of the stack at 5000 K, held it at 3200 K for 4.5 ps, cooled it to 1400 K in 9 ps and then to 100 K, and relaxed it. r²SCAN in our DFT code at 500 eV (PAW, Γ point, dipole correction) then relaxed it for up to 12 steps, towards 0.12 eV/Å. Atoms tagged 0 stayed where the potentials put them, and those tagged 2 moved as one body. The undoped stacks' and crystalline oxides' values were calculated beforehand in our DFT code, with the same PAW files. A threshold shift is the vacuum step of a blank, which is the same stack with a layer of HfO₂, less this stack's. The learned potential is poor for open 4f shells, so it melted Y in place of Dy, and only the DFT relaxation tells the two apart. There Dy is trivalent, with its 4f electrons held in the core, so their levels are left out of the gap. The blank's layer has as many cations as this one. What HSE06 adds to the blank is taken from a blank with eight. No cell was tested for whether bonds still join the silica to the hafnia.", "check_against_measurements": "At this dose the method failed its check. With La, Al and Y, mean shifts from the blank were 0.165 V off, where predicting no shift gives 0.166, though the three came out in the measured order. From the stack with no layer, which wasn't the check's zero, they were 0.05 V off. The measured values were interpolated or scaled from other doses, and the other elements and quantities are unchecked at this one. Measured with Dy alone, in other stacks: about −0.25 V from a 1 nm cap, of which an unknown share reached the interface (Van Elshocht et al., Journal of Vacuum Science and Technology B 27, 209, 2009). No measured shift was compared for In.", "limits": "There is no silicon channel, gate metal or fixed charge, and the layer was put at the interface by hand. The potentials have no explicit long-range electrostatics. PET-MAD's energies favour large dipoles more than r²SCAN's do, so it probably exaggerates differences between layers. The slab's free faces can set its gap. The melt's height is fixed by an assumed volume for each oxide, which the added thickness mostly repeats.", "note": "This is one small glass. Its step scatters from glass to glass by 0.6 to 1.2 V, depending on the layer, so only the mean of many is a prediction. A state's shares are as our DFT code divides it among the atoms, and another division would give other shares.", "caution": "Some of these results are doubtful; see the notes after them.", "zero_of_the_shifts": "The blank only adds HfO₂ to HfO₂, which should shift nothing, yet its vacuum step lies 0.21 ± 0.05 V from that of the stack with no layer, for an unknown cause. So the zero of these shifts is unsure by about that much, and those from the blank were mostly more negative than the measured ones. This layer's mean shift is negative from the blank and positive from the stack with no layer, so the calculation doesn't show which way it moves a threshold.", "threshold_shift_of_all_cells_V": {"mean": -0.118, "standard_error": 0.064, "cells": 128, "mean_from_the_stack_with_no_layer": 0.095}, "r2SCAN": {"vacuum_step_hafnia_less_silica_eV": -1.428, "slab_gap_eV": 3.628, "highest_filled_state_shares": {"O": 0.96, "Si": 0.03, "Hf": 0.01, "In": 0.0, "Dy": 0.0}, "lowest_empty_state_shares": {"O": 0.44, "Si": 0.0, "Hf": 0.48, "In": 0.08, "Dy": 0.01}, "threshold_shift_V": 0.428, "largest_force_left_eV_per_angstrom": 0.082, "dopants": {"Dy": {"effective_coordination_number": 4.47, "oxygen_bond_angstrom": 2.224, "share_of_its_oxygens_on_Si": 0.73, "share_of_its_oxygens_on_Hf": 0.18}, "In": {"effective_coordination_number": 5.07, "oxygen_bond_angstrom": 2.151, "share_of_its_oxygens_on_Si": 0.4, "share_of_its_oxygens_on_Hf": 0.6}}, "Si_O_Si_bridges": 43, "oxygens_on_one_Si": 10, "O_O_bonds": 0}, "structure_from_the_learned_potentials": {"cell_angstrom": [10.5, 10.5, 28.0], "elements": "O O Si O O O O Si Si O O Si O O O Si O O Si Si Si O O Si O O O Si O O Si Si O O O O O Si Si O O O Si Si O O Si O O Si O O O O O O O O O Si O Si Si O O O O Si Si O O Si O Hf O Hf O Hf Hf O O Hf Hf O O O O Hf O O O O O O O Hf O Hf O Hf O Hf O O Hf O O Hf O O O Hf O Hf O O O O O Hf O O O Hf O O O O Hf Hf O Hf Hf Hf O O O Hf O O O O O Hf O In Dy O O O O In Dy O", "tags": "0111010001010011100100100000110011000100101011101110101000011010111101111122111211212222112221121111121221112222222211111211121212211212222112221111111111", "positions_angstrom": [[2.293, 9.936, 7.251], [7.345, 0.515, 10.372], [4.307, 8.038, 10.923], [5.619, 8.932, 10.702], [10.026, 10.475, 7.456], [5.57, 6.775, 14.666], [7.614, 9.796, 6.147], [3.198, 8.731, 6.657], [0.568, 2.601, 8.724], [5.735, 9.863, 13.535], [9.346, 1.275, 5.359], [4.142, 9.501, 13.418], [1.461, 1.271, 8.732], [9.196, 4.045, 5.491], [5.534, 2.276, 12.206], [5.197, 5.41, 9.413], [7.411, 1.948, 17.818], [6.15, 9.936, 8.303], [1.002, 10.329, 8.15], [6.418, 3.58, 11.729], [3.392, 6.002, 7.533], [3.493, 7.612, 7.809], [6.358, 4.642, 12.941], [0.441, 7.893, 5.856], [5.853, 1.203, 6.341], [0.282, 7.858, 7.498], [1.754, 5.787, 7.599], [6.083, 5.442, 6.798], [5.914, 4.298, 10.338], [3.556, 0.393, 12.737], [0.398, 6.431, 8.308], [9.341, 2.633, 6.28], [2.805, 8.405, 10.337], [3.19, 2.682, 11.35], [2.081, 8.043, 5.584], [0.166, 2.857, 7.182], [4.703, 9.292, 6.175], [1.606, 2.922, 11.323], [6.062, 10.117, 6.686], [10.09, 9.16, 5.275], [0.138, 0.226, 14.037], [6.029, 2.026, 8.802], [1.444, 4.385, 13.919], [9.2, 10.286, 6.051], [0.635, 9.519, 9.467], [1.213, 3.561, 9.835], [0.228, 0.179, 12.401], [9.614, 5.577, 7.713], [9.189, 0.471, 11.833], [4.203, 1.482, 11.689], [9.63, 2.081, 9.589], [6.267, 6.156, 8.241], [7.118, 7.122, 12.481], [4.55, 5.86, 6.332], [1.161, 4.059, 12.341], [10.116, 6.56, 5.344], [7.469, 5.895, 6.025], [5.995, 3.833, 6.802], [8.076, 2.392, 7.26], [5.948, 0.527, 9.491], [4.573, 0.698, 10.324], [9.087, 5.544, 6.136], [8.578, 1.591, 10.72], [3.85, 4.76, 8.502], [0.676, 9.133, 11.905], [2.818, 5.157, 14.126], [4.585, 6.522, 10.397], [1.206, 8.428, 10.468], [6.465, 2.39, 7.284], [7.893, 2.902, 11.419], [0.589, 6.956, 9.875], [6.706, 6.109, 13.643], [2.592, 7.237, 18.883], [4.756, 10.474, 18.229], [4.733, 0.535, 20.715], [8.225, 1.797, 22.294], [1.645, 5.964, 16.611], [1.357, 5.691, 18.444], [0.118, 1.68, 15.611], [6.471, 2.948, 22.723], [1.284, 2.936, 14.682], [4.662, 7.071, 18.73], [9.971, 4.383, 21.192], [7.94, 9.016, 14.459], [4.733, 5.785, 20.71], [9.978, 0.506, 22.669], [1.222, 0.54, 20.711], [4.727, 7.044, 22.292], [8.657, 2.759, 14.996], [6.547, 7.148, 19.181], [9.981, 8.198, 22.721], [8.229, 8.513, 20.908], [4.73, 8.512, 20.903], [6.525, 10.037, 19.088], [5.904, 0.196, 16.394], [4.726, 1.797, 22.294], [6.49, 4.098, 19.063], [4.891, 3.676, 17.883], [2.979, 9.786, 19.016], [7.034, 1.769, 15.883], [8.444, 5.31, 17.424], [1.223, 1.798, 22.293], [3.707, 8.984, 14.882], [1.222, 3.264, 20.902], [1.224, 7.048, 22.288], [4.793, 8.475, 17.335], [0.146, 5.253, 14.393], [9.212, 4.644, 15.517], [6.482, 0.507, 22.666], [4.725, 3.259, 20.9], [2.975, 5.755, 22.654], [9.978, 9.635, 21.195], [8.221, 5.79, 20.711], [2.974, 4.378, 21.189], [8.223, 3.263, 20.904], [1.217, 5.788, 20.708], [10.199, 3.284, 16.996], [4.22, 1.845, 18.088], [4.438, 5.615, 17.421], [8.374, 7.0, 18.558], [2.585, 4.002, 18.878], [2.975, 8.195, 22.72], [9.61, 1.851, 19.065], [0.938, 2.472, 18.638], [10.249, 4.355, 19.161], [6.476, 5.755, 22.667], [10.415, 7.16, 18.716], [6.475, 8.197, 22.725], [1.223, 8.815, 18.398], [6.481, 9.63, 21.197], [8.233, 0.54, 20.713], [8.385, 0.122, 18.416], [8.442, 3.52, 18.563], [6.474, 4.382, 21.194], [8.957, 0.537, 16.431], [9.973, 2.949, 22.721], [2.975, 0.506, 22.662], [8.227, 7.045, 22.296], [2.974, 2.947, 22.719], [1.252, 1.204, 17.206], [8.267, 8.621, 17.424], [1.228, 8.515, 20.898], [9.972, 5.756, 22.664], [2.978, 9.631, 21.195], [3.932, 8.152, 12.515], [9.544, 9.091, 15.607], [7.276, 9.186, 12.174], [10.059, 9.733, 19.112], [7.917, 5.756, 14.667], [5.82, 3.266, 16.193], [1.0, 1.449, 11.736], [6.021, 8.773, 15.45], [3.376, 6.698, 15.425], [0.813, 8.868, 16.52]]}, "structure_after_r2SCAN": {"cell_angstrom": [10.5, 10.5, 28.0], "elements": "O O Si O O O O Si Si O O Si O O O Si O O Si Si Si O O Si O O O Si O O Si Si O O O O O Si Si O O O Si Si O O Si O O Si O O O O O O O O O Si O Si Si O O O O Si Si O O Si O Hf O Hf O Hf Hf O O Hf Hf O O O O Hf O O O O O O O Hf O Hf O Hf O Hf O O Hf O O Hf O O O Hf O Hf O O O O O Hf O O O Hf O O O O Hf Hf O Hf Hf Hf O O O Hf O O O O O Hf O In Dy O O O O In Dy O", "tags": "0111010001010011100100100000110011000100101011101110101000011010111101111122111211212222112221121111121221112222222211111211121212211212222112221111111111", "positions_angstrom": [[2.293, 9.936, 7.251], [7.509, 0.512, 10.272], [4.427, 7.982, 10.954], [5.789, 8.767, 10.673], [10.026, 10.475, 7.456], [6.231, 6.93, 14.398], [7.614, 9.796, 6.147], [3.198, 8.731, 6.657], [0.568, 2.601, 8.724], [6.132, 9.846, 13.284], [9.346, 1.275, 5.359], [4.525, 9.568, 13.396], [1.461, 1.271, 8.732], [9.196, 4.045, 5.491], [5.683, 2.372, 12.218], [5.218, 5.39, 9.409], [8.298, 2.091, 17.564], [6.15, 9.936, 8.303], [1.002, 10.329, 8.15], [6.572, 3.63, 11.667], [3.392, 6.002, 7.533], [3.493, 7.612, 7.809], [6.665, 4.72, 12.832], [0.441, 7.893, 5.856], [5.853, 1.203, 6.341], [0.282, 7.858, 7.498], [1.754, 5.787, 7.599], [6.083, 5.442, 6.798], [6.014, 4.282, 10.274], [3.826, 0.461, 12.836], [0.398, 6.431, 8.308], [9.341, 2.633, 6.28], [2.924, 8.372, 10.373], [3.397, 2.648, 11.19], [2.081, 8.043, 5.584], [0.166, 2.857, 7.182], [4.703, 9.292, 6.175], [1.833, 2.975, 11.154], [6.062, 10.117, 6.686], [10.09, 9.16, 5.275], [0.612, 0.322, 13.847], [6.029, 2.026, 8.802], [2.045, 4.576, 13.604], [9.2, 10.286, 6.051], [0.714, 9.479, 9.452], [1.336, 3.595, 9.704], [0.461, 0.235, 12.236], [9.614, 5.577, 7.713], [9.385, 0.509, 11.757], [4.402, 1.511, 11.718], [9.675, 2.143, 9.547], [6.267, 6.156, 8.241], [7.714, 7.042, 12.155], [4.55, 5.86, 6.332], [1.496, 4.194, 12.112], [10.116, 6.56, 5.344], [7.469, 5.895, 6.025], [5.995, 3.833, 6.802], [8.076, 2.392, 7.26], [6.061, 0.538, 9.478], [4.784, 0.597, 10.441], [9.087, 5.544, 6.136], [8.693, 1.605, 10.691], [3.85, 4.76, 8.502], [0.812, 9.148, 11.848], [3.452, 5.303, 13.608], [4.61, 6.443, 10.456], [1.322, 8.389, 10.439], [6.465, 2.39, 7.284], [8.019, 2.899, 11.384], [0.652, 6.944, 9.868], [7.278, 6.141, 13.396], [3.497, 7.426, 18.449], [5.644, 10.686, 17.962], [5.674, 0.703, 20.373], [9.166, 1.964, 21.952], [2.513, 5.906, 16.27], [2.27, 5.851, 18.126], [0.88, 1.829, 15.341], [7.412, 3.116, 22.38], [1.969, 3.128, 14.378], [5.575, 7.216, 18.391], [10.912, 4.55, 20.849], [8.537, 9.09, 14.146], [5.674, 5.952, 20.367], [10.919, 0.674, 22.326], [2.163, 0.708, 20.368], [5.668, 7.212, 21.949], [9.442, 2.866, 14.652], [7.458, 7.306, 18.896], [10.922, 8.365, 22.378], [9.17, 8.68, 20.565], [5.671, 8.679, 20.56], [7.443, 10.22, 18.776], [6.671, 0.398, 16.064], [5.667, 1.965, 21.952], [7.416, 4.279, 18.743], [5.778, 3.87, 17.617], [3.869, 9.972, 18.68], [7.87, 1.915, 15.621], [9.322, 5.484, 17.113], [2.164, 1.965, 21.95], [4.284, 9.074, 14.901], [2.163, 3.432, 20.559], [2.165, 7.216, 21.945], [5.76, 8.691, 17.12], [0.84, 5.52, 14.177], [9.909, 4.766, 15.207], [7.423, 0.674, 22.323], [5.666, 3.426, 20.557], [3.916, 5.923, 22.311], [10.919, 9.802, 20.852], [9.162, 5.958, 20.368], [3.915, 4.546, 20.846], [9.164, 3.431, 20.561], [2.158, 5.956, 20.365], [10.911, 3.381, 16.676], [5.073, 2.042, 17.78], [5.342, 5.784, 17.076], [9.277, 7.151, 18.266], [3.546, 4.196, 18.595], [3.916, 8.362, 22.377], [10.547, 2.005, 18.778], [1.856, 2.607, 18.348], [11.203, 4.499, 18.811], [7.417, 5.923, 22.325], [11.336, 7.323, 18.382], [7.416, 8.364, 22.382], [2.104, 8.988, 17.985], [7.422, 9.798, 20.854], [9.174, 0.707, 20.37], [9.288, 0.277, 18.126], [9.361, 3.656, 18.238], [7.415, 4.549, 20.851], [9.732, 0.668, 16.135], [10.914, 3.116, 22.378], [3.916, 0.673, 22.319], [9.168, 7.212, 21.953], [3.915, 3.114, 22.377], [2.099, 1.364, 16.883], [9.137, 8.762, 17.137], [2.168, 8.682, 20.555], [10.913, 5.924, 22.321], [3.919, 9.798, 20.852], [4.108, 8.199, 12.563], [10.217, 9.218, 15.254], [7.62, 9.106, 11.914], [10.99, 9.899, 18.776], [8.521, 5.739, 14.348], [6.732, 3.455, 15.947], [1.176, 1.522, 11.557], [6.706, 8.918, 15.209], [4.058, 6.764, 14.999], [1.534, 8.973, 16.148]]}, "notes_on_the_results": {"known_limit": "Where our DFT code holds a lanthanide's 4f shell in the core, it uses pslibrary's PAW files with an added f projector. That projector was set by agreement with VASP, so a repeat in VASP isn't wholly independent. "}, "run_times": ["melt and quench of 2 cells with the learned potential PET-MAD, 64 runs (154 atoms): 1,740 to 5,097 s each on 4 vCPUs (AMD EPYC, Intel Xeon).", "r²SCAN relaxation in our DFT code, 128 runs (154 atoms): 79 to 1,364 s each on 16 vCPUs (AMD EPYC, Intel Xeon).", "HSE06 single point in our DFT code, 4 runs (154 atoms): 399 to 471 s each on 16 vCPUs (AMD EPYC)."]}